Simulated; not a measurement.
{"material": "amorphous Zn₀.₈Hf₀.₂O₁.₂ on GaN", "family": "amorphous insulators on GaN and silicon carbide", "design": {"channel": "GaN", "host": "Zn", "guest": "Hf", "share": 0.2, "nitrogen": 0}, "what": "one periodic stack of amorphous Zn₀.₈Hf₀.₂O₁.₂ and GaN(0001), with two interfaces", "formula": "Ga120Hf12Zn48H18N120O81", "method": "Quenched from the melt with the learned potential PET-MAD, and partly relaxed in r²SCAN with the channel's inner planes held. The barriers use this stack's line-up, HSE06 edges for the channel, and dielectric-dependent PBE0 edges for the vibrating glass. The channel is two mirrored halves, whose backs are capped with hydrogen and face each other across a gap.", "check_against_measurements": {"summary": "Barriers for holes were compared with 18 photoemission values from three groups, mostly of simple oxides on GaN. A change of insulator within one group's values was 0.63 eV off, against 1.03 eV for predicting no change, but among the metal oxides alone it was hardly better than predicting no change. Barriers for electrons failed the same check (1.6 eV off, no better than no change), and oxynitrides, the interface's own dipole and the other properties are unchecked.", "properties": {"barrier for holes": {"bar": "missed, with an error in a change of 0.63 eV, where 0.5 was allowed and predicting no change gives 1.03", "least_change_taken_as_resolved": "0.65 eV"}}, "failed": {"barrier for electrons": "an error in a change of 1.63 eV, against a bar of 0.50 and 1.60 for predicting no change"}}, "known_limit": "Against 12 measured cases on GaN and SiC, ten of this method's conduction edges were within about 0.8 eV, as often high as low. MgO's was about 3 eV too low, and that of an oxide of Al and Ti 1.5 eV too high. So a change in the barrier for electrons between insulators was no better than predicting none.", "caveats": ["By our own rule, a cell is partly crystallised if its cations' strongest Bragg peak is over half a perfect crystal's. Glassy ones have 0.15 to 0.4 of it, and some lie between.", "The hybrid's gaps of these glasses can miss those of real films by about 2 eV either way. Silica's is 9.9 eV against a measured 8.9 (Afanas'ev and Stesmans, 2000), and MgO's barriers on GaN are 2.3 eV for holes and 0.1 for electrons, against a measured 1.2 and 2.8 (Supardan and colleagues, 2019)."], "against_photoemission": "This very pair wasn't compared. In the check's ZnO on GaN, the barrier for holes is 0.71 eV below one group's measured value. This design may miss by another amount.", "quench_ps": 14.7, "partly_crystallised": false, "strongest_bragg_peak_of_the_cations": 0.311, "barriers_ev": {"electrons": 0.048, "holes": 0.802}, "r2scan_gap_at_one_k_point_ev": 1.956, "largest_force_left_ev_angstrom": 0.261, "structure_from_learned_potential": {"lattice_angstrom": [[9.567, 5.524, 0.0], [-9.567, 5.524, 0.0], [0.0, 0.0, 46.694]], "sites_fractional": [["Ga", 0.9941, 0.498, 0.599], ["Ga", 0.1678, 0.8317, 0.6025], ["Ga", 0.997, 0.998, 0.6024], ["Ga", 0.1659, 0.3305, 0.6005], ["Ga", 0.3316, 0.6662, 0.6011], ["Ga", 0.3314, 0.1659, 0.6008], ["Ga", 0.4986, 0.4985, 0.5996], ["Ga", 0.6636, 0.8305, 0.6011], ["Ga", 0.4985, 0.9982, 0.6018], ["Ga", 0.6668, 0.3315, 0.5995], ["Ga", 0.8319, 0.6684, 0.6011], ["Ga", 0.8313, 0.1632, 0.601], ["N", 0.1655, 0.6655, 0.5873], ["N", 0.3328, 0.9988, 0.5878], ["N", 0.1642, 0.1633, 0.5873], ["N", 0.3319, 0.4998, 0.5871], ["N", 0.4976, 0.8325, 0.5875], ["N", 0.4987, 0.3317, 0.5869], ["N", 0.6651, 0.6665, 0.5868], ["N", 0.8309, 0.9963, 0.5874], ["N", 0.665, 0.1635, 0.5871], ["N", 0.829, 0.5008, 0.5863], ["N", 0.0017, 0.8334, 0.5882], ["N", 0.9975, 0.3302, 0.5872], ["Ga", 0.167, 0.6672, 0.5455], ["Ga", 0.3333, 0.9995, 0.5458], ["Ga", 0.1661, 0.1658, 0.5455], ["Ga", 0.333, 0.5002, 0.5453], ["Ga", 0.4998, 0.8333, 0.5456], ["Ga", 0.4997, 0.3329, 0.5451], ["Ga", 0.6668, 0.667, 0.5452], ["Ga", 0.8333, 0.9994, 0.5456], ["Ga", 0.6664, 0.1658, 0.5453], ["Ga", 0.8326, 0.5005, 0.5449], ["Ga", 0.0007, 0.8337, 0.546], ["Ga", 0.9996, 0.3326, 0.5453], ["N", 0.0, 0.5, 0.5316], ["N", 0.1667, 0.8333, 0.5316], ["N", 0.0, 0.0, 0.5316], ["N", 0.1667, 0.3333, 0.5316], ["N", 0.3333, 0.6667, 0.5316], ["N", 0.3333, 0.1667, 0.5316], ["N", 0.5, 0.5, 0.5316], ["N", 0.6667, 0.8333, 0.5316], ["N", 0.5, 0.0, 0.5316], ["N", 0.6667, 0.3333, 0.5316], ["N", 0.8333, 0.6667, 0.5316], ["N", 0.8333, 0.1667, 0.5316], ["Ga", 0.0, 0.5, 0.4896], ["Ga", 0.1667, 0.8333, 0.4896], ["Ga", 0.0, 0.0, 0.4896], ["Ga", 0.1667, 0.3333, 0.4896], ["Ga", 0.3333, 0.6667, 0.4896], ["Ga", 0.3333, 0.1667, 0.4896], ["Ga", 0.5, 0.5, 0.4896], ["Ga", 0.6667, 0.8333, 0.4896], ["Ga", 0.5, 0.0, 0.4896], ["Ga", 0.6667, 0.3333, 0.4896], ["Ga", 0.8333, 0.6667, 0.4896], ["Ga", 0.8333, 0.1667, 0.4896], ["N", 0.1667, 0.6667, 0.4759], ["N", 0.3333, 1.0, 0.4759], ["N", 0.1667, 0.1667, 0.4759], ["N", 0.3333, 0.5, 0.4759], ["N", 0.5, 0.8333, 0.4759], ["N", 0.5, 0.3333, 0.4759], ["N", 0.6667, 0.6667, 0.4759], ["N", 0.8333, 1.0, 0.4759], ["N", 0.6667, 0.1667, 0.4759], ["N", 0.8333, 0.5, 0.4759], ["N", 0.0, 0.8333, 0.4759], ["N", 1.0, 0.3333, 0.4759], ["Ga", 0.1667, 0.6667, 0.434], ["Ga", 0.3333, 1.0, 0.434], ["Ga", 0.1667, 0.1667, 0.434], ["Ga", 0.3333, 0.5, 0.434], ["Ga", 0.5, 0.8333, 0.434], ["Ga", 0.5, 0.3333, 0.434], ["Ga", 0.6667, 0.6667, 0.434], ["Ga", 0.8333, 1.0, 0.434], ["Ga", 0.6667, 0.1667, 0.434], ["Ga", 0.8333, 0.5, 0.434], ["Ga", 0.0, 0.8333, 0.434], ["Ga", 1.0, 0.3333, 0.434], ["N", 0.0, 0.5, 0.4203], ["N", 0.1667, 0.8333, 0.4203], ["N", 0.0, 0.0, 0.4203], ["N", 0.1667, 0.3333, 0.4203], ["N", 0.3333, 0.6667, 0.4203], ["N", 0.3333, 0.1667, 0.4203], ["N", 0.5, 0.5, 0.4203], ["N", 0.6667, 0.8333, 0.4203], ["N", 0.5, 0.0, 0.4203], ["N", 0.6667, 0.3333, 0.4203], ["N", 0.8333, 0.6667, 0.4203], ["N", 0.8333, 0.1667, 0.4203], ["Ga", 0.0, 0.5, 0.3784], ["Ga", 0.1667, 0.8333, 0.3784], ["Ga", 0.0, 0.0, 0.3784], ["Ga", 0.1667, 0.3333, 0.3784], ["Ga", 0.3333, 0.6667, 0.3784], ["Ga", 0.3333, 0.1667, 0.3784], ["Ga", 0.5, 0.5, 0.3784], ["Ga", 0.6667, 0.8333, 0.3784], ["Ga", 0.5, 0.0, 0.3784], ["Ga", 0.6667, 0.3333, 0.3784], ["Ga", 0.8333, 0.6667, 0.3784], ["Ga", 0.8333, 0.1667, 0.3784], ["N", 0.1667, 0.6667, 0.3647], ["N", 0.3333, 1.0, 0.3647], ["N", 0.1667, 0.1667, 0.3647], ["N", 0.3333, 0.5, 0.3647], ["N", 0.5, 0.8333, 0.3647], ["N", 0.5, 0.3333, 0.3647], ["N", 0.6667, 0.6667, 0.3647], ["N", 0.8333, 1.0, 0.3647], ["N", 0.6667, 0.1667, 0.3647], ["N", 0.8333, 0.5, 0.3647], ["N", 0.0, 0.8333, 0.3647], ["N", 1.0, 0.3333, 0.3647], ["H", 0.3333, 1.0, 0.3428], ["H", 0.1667, 0.1667, 0.3428], ["H", 0.3333, 0.5, 0.3428], ["H", 0.5, 0.8333, 0.3428], ["H", 0.6667, 0.6667, 0.3428], ["H", 0.6667, 0.1667, 0.3428], ["H", 0.8333, 0.5, 0.3428], ["H", 0.0, 0.8333, 0.3428], ["H", 1.0, 0.3333, 0.3428], ["Ga", 0.0028, 0.5012, 0.9998], ["Ga", 0.1735, 0.8357, 0.0009], ["Ga", 0.0061, 0.0018, 0.0015], ["Ga", 0.1712, 0.3384, 0.0013], ["Ga", 0.3373, 0.6668, 0.0007], ["Ga", 0.3399, 0.1683, 0.0002], ["Ga", 0.505, 0.5033, 0.0001], ["Ga", 0.6704, 0.8359, 0.9991], ["Ga", 0.5034, 0.002, 0.0007], ["Ga", 0.6707, 0.3388, 0.0002], ["Ga", 0.8376, 0.6698, 0.0005], ["Ga", 0.8369, 0.1673, 0.9999], ["N", 0.17, 0.6674, 0.0138], ["N", 0.3377, 0.0019, 0.0143], ["N", 0.1728, 0.17, 0.0138], ["N", 0.3393, 0.5026, 0.0144], ["N", 0.5047, 0.8357, 0.0135], ["N", 0.5034, 0.3362, 0.0138], ["N", 0.6712, 0.6709, 0.0136], ["N", 0.8368, 0.0009, 0.0133], ["N", 0.6709, 0.17, 0.0133], ["N", 0.8375, 0.5036, 0.0138], ["N", 0.0054, 0.8344, 0.0141], ["N", 0.0011, 0.334, 0.0139], ["Ga", 0.167, 0.6665, 0.0556], ["Ga", 0.3339, 0.0003, 0.0559], ["Ga", 0.1679, 0.1673, 0.0557], ["Ga", 0.3345, 0.5005, 0.0559], ["Ga", 0.5009, 0.8336, 0.0555], ["Ga", 0.5004, 0.3338, 0.0556], ["Ga", 0.6672, 0.6674, 0.0555], ["Ga", 0.8334, 1.0, 0.0555], ["Ga", 0.6674, 0.1673, 0.0554], ["Ga", 0.834, 0.5005, 0.0556], ["Ga", 0.0006, 0.8331, 0.0559], ["Ga", 0.9999, 0.3334, 0.0556], ["N", 0.0, 0.5, 0.0693], ["N", 0.1667, 0.8333, 0.0693], ["N", 0.0, 0.0, 0.0693], ["N", 0.1667, 0.3333, 0.0693], ["N", 0.3333, 0.6667, 0.0693], ["N", 0.3333, 0.1667, 0.0693], ["N", 0.5, 0.5, 0.0693], ["N", 0.6667, 0.8333, 0.0693], ["N", 0.5, 0.0, 0.0693], ["N", 0.6667, 0.3333, 0.0693], ["N", 0.8333, 0.6667, 0.0693], ["N", 0.8333, 0.1667, 0.0693], ["Ga", 0.0, 0.5, 0.1112], ["Ga", 0.1667, 0.8333, 0.1112], ["Ga", 0.0, 0.0, 0.1112], ["Ga", 0.1667, 0.3333, 0.1112], ["Ga", 0.3333, 0.6667, 0.1112], ["Ga", 0.3333, 0.1667, 0.1112], ["Ga", 0.5, 0.5, 0.1112], ["Ga", 0.6667, 0.8333, 0.1112], ["Ga", 0.5, 0.0, 0.1112], ["Ga", 0.6667, 0.3333, 0.1112], ["Ga", 0.8333, 0.6667, 0.1112], ["Ga", 0.8333, 0.1667, 0.1112], ["N", 0.1667, 0.6667, 0.125], ["N", 0.3333, 1.0, 0.125], ["N", 0.1667, 0.1667, 0.125], ["N", 0.3333, 0.5, 0.125], ["N", 0.5, 0.8333, 0.125], ["N", 0.5, 0.3333, 0.125], ["N", 0.6667, 0.6667, 0.125], ["N", 0.8333, 1.0, 0.125], ["N", 0.6667, 0.1667, 0.125], ["N", 0.8333, 0.5, 0.125], ["N", 0.0, 0.8333, 0.125], ["N", 1.0, 0.3333, 0.125], ["Ga", 0.1667, 0.6667, 0.1669], ["Ga", 0.3333, 1.0, 0.1669], ["Ga", 0.1667, 0.1667, 0.1669], ["Ga", 0.3333, 0.5, 0.1669], ["Ga", 0.5, 0.8333, 0.1669], ["Ga", 0.5, 0.3333, 0.1669], ["Ga", 0.6667, 0.6667, 0.1669], ["Ga", 0.8333, 1.0, 0.1669], ["Ga", 0.6667, 0.1667, 0.1669], ["Ga", 0.8333, 0.5, 0.1669], ["Ga", 0.0, 0.8333, 0.1669], ["Ga", 1.0, 0.3333, 0.1669], ["N", 0.0, 0.5, 0.1806], ["N", 0.1667, 0.8333, 0.1806], ["N", 0.0, 0.0, 0.1806], ["N", 0.1667, 0.3333, 0.1806], ["N", 0.3333, 0.6667, 0.1806], ["N", 0.3333, 0.1667, 0.1806], ["N", 0.5, 0.5, 0.1806], ["N", 0.6667, 0.8333, 0.1806], ["N", 0.5, 0.0, 0.1806], ["N", 0.6667, 0.3333, 0.1806], ["N", 0.8333, 0.6667, 0.1806], ["N", 0.8333, 0.1667, 0.1806], ["Ga", 0.0, 0.5, 0.2225], ["Ga", 0.1667, 0.8333, 0.2225], ["Ga", 0.0, 0.0, 0.2225], ["Ga", 0.1667, 0.3333, 0.2225], ["Ga", 0.3333, 0.6667, 0.2225], ["Ga", 0.3333, 0.1667, 0.2225], ["Ga", 0.5, 0.5, 0.2225], ["Ga", 0.6667, 0.8333, 0.2225], ["Ga", 0.5, 0.0, 0.2225], ["Ga", 0.6667, 0.3333, 0.2225], ["Ga", 0.8333, 0.6667, 0.2225], ["Ga", 0.8333, 0.1667, 0.2225], ["N", 0.1667, 0.6667, 0.2362], ["N", 0.3333, 1.0, 0.2362], ["N", 0.1667, 0.1667, 0.2362], ["N", 0.3333, 0.5, 0.2362], ["N", 0.5, 0.8333, 0.2362], ["N", 0.5, 0.3333, 0.2362], ["N", 0.6667, 0.6667, 0.2362], ["N", 0.8333, 1.0, 0.2362], ["N", 0.6667, 0.1667, 0.2362], ["N", 0.8333, 0.5, 0.2362], ["N", 0.0, 0.8333, 0.2362], ["N", 1.0, 0.3333, 0.2362], ["H", 0.3333, 1.0, 0.258], ["H", 0.1667, 0.1667, 0.258], ["H", 0.3333, 0.5, 0.258], ["H", 0.5, 0.8333, 0.258], ["H", 0.6667, 0.6667, 0.258], ["H", 0.6667, 0.1667, 0.258], ["H", 0.8333, 0.5, 0.258], ["H", 0.0, 0.8333, 0.258], ["H", 1.0, 0.3333, 0.258], ["O", 0.5404, 0.1782, 0.9143], ["Hf", 0.7983, 0.0184, 0.776], ["O", 0.2786, 0.22, 0.8085], ["O", 0.6427, 0.8204, 0.6411], ["Zn", 0.7437, 0.561, 0.8716], ["O", 0.2679, 0.3996, 0.8599], ["Zn", 0.6167, 0.5184, 0.8165], ["Zn", 0.712, 0.219, 0.7298], ["Zn", 0.9376, 0.5433, 0.7221], ["O", 0.8261, 0.5035, 0.6871], ["O", 0.9836, 0.3152, 0.6838], ["O", 0.8614, 0.3531, 0.9123], ["O", 0.3379, 0.1687, 0.6405], ["O", 0.1781, 0.8287, 0.6424], ["Zn", 0.1155, 0.1026, 0.7865], ["Zn", 0.1309, 0.4461, 0.7075], ["Hf", 0.0287, 0.3454, 0.7699], ["O", 0.5062, 0.6575, 0.9108], ["O", 0.1843, 0.8432, 0.9605], ["Hf", 0.1986, 0.2319, 0.8838], ["O", 0.094, 0.5812, 0.8561], ["O", 0.671, 0.0711, 0.7975], ["O", 0.3707, 0.8539, 0.9143], ["O", 0.6355, 0.6497, 0.6927], ["Zn", 0.137, 0.4825, 0.6537], ["Zn", 0.2931, 0.7544, 0.8266], ["Zn", 0.8791, 0.025, 0.9389], ["Zn", 0.0776, 0.7433, 0.8692], ["Zn", 0.0095, 0.1709, 0.664], ["Zn", 0.1484, 0.8546, 0.7755], ["O", 0.7952, 0.6604, 0.7943], ["Zn", 0.6193, 0.7914, 0.7176], ["Hf", 0.5, 0.1751, 0.6652], ["O", 0.8449, 0.1829, 0.7498], ["Zn", 0.3494, 0.4461, 0.73], ["Zn", 0.6772, 0.1834, 0.9454], ["O", 0.7478, 0.4113, 0.7408], ["O", 0.3388, 0.0116, 0.6853], ["O", 0.3489, 0.1626, 0.9603], ["O", 0.1618, 0.3083, 0.7447], ["O", 0.3393, 0.6643, 0.9613], ["O", 0.0274, 0.0797, 0.8602], ["O", 0.1539, 0.1513, 0.6885], ["Zn", 0.897, 0.1037, 0.8367], ["O", 0.8449, 0.6834, 0.9604], ["Zn", 0.5333, 0.6262, 0.7677], ["O", 0.1696, 0.3327, 0.6399], ["O", 0.3392, 0.3347, 0.9172], ["O", 0.273, 0.8203, 0.7204], ["Zn", 0.8275, 0.5144, 0.7781], ["Zn", 0.9029, 0.814, 0.8206], ["Zn", 0.3697, 0.0266, 0.7269], ["Hf", 0.6724, 0.997, 0.6664], ["O", 0.9739, 0.1674, 0.797], ["O", 0.417, 0.6491, 0.7398], ["Zn", 0.2771, 0.6953, 0.7489], ["O", 0.7808, 0.9459, 0.6925], ["Zn", 0.4401, 0.5591, 0.8726], ["Hf", 0.2906, 0.0654, 0.833], ["O", 0.9075, 0.7449, 0.8597], ["Zn", 0.5918, 0.751, 0.8302], ["O", 0.4218, 0.7254, 0.8505], ["Hf", 0.6982, 0.2532, 0.8202], ["O", 0.8178, 0.1443, 0.6406], ["O", 0.3232, 0.4808, 0.689], ["O", 0.0037, 0.5004, 0.9602], ["O", 0.8517, 0.8484, 0.9159], ["O", 0.5234, 0.1302, 0.7517], ["O", 0.0394, 0.1836, 0.9161], ["Zn", 0.1871, 0.1872, 0.9452], ["Zn", 0.6952, 0.2847, 0.8882], ["O", 0.0232, 0.6844, 0.912], ["O", 0.98, 0.4966, 0.6379], ["O", 0.8239, 0.6713, 0.6407], ["O", 0.143, 0.6196, 0.6843], ["Zn", 0.1732, 0.6586, 0.9409], ["O", 0.99, 0.9989, 0.642], ["O", 0.614, 0.606, 0.8538], ["O", 0.5052, 0.0051, 0.9607], ["O", 0.491, 0.8184, 0.6861], ["Hf", 0.3605, 0.017, 0.9304], ["O", 0.7793, 0.9048, 0.8188], ["O", 0.2456, 0.8733, 0.8499], ["Zn", 0.5113, 0.3451, 0.9356], ["O", 0.0197, 0.0, 0.962], ["Zn", 0.8408, 0.3458, 0.6653], ["O", 0.885, 0.3879, 0.7957], ["Zn", 0.9846, 0.6591, 0.6615], ["O", 0.6745, 0.3478, 0.9606], ["Zn", 0.6465, 0.4824, 0.7129], ["Zn", 0.9281, 0.9095, 0.8784], ["Hf", 0.0206, 0.8344, 0.9362], ["Hf", 0.4851, 0.6394, 0.6655], ["Zn", 0.6738, 0.4962, 0.6571], ["Zn", 0.3279, 0.4992, 0.936], ["Zn", 0.322, 0.7118, 0.8852], ["O", 0.6918, 0.8185, 0.757], ["Zn", 0.0051, 0.3263, 0.9395], ["Zn", 0.8427, 0.4993, 0.9377], ["O", 0.5237, 0.5173, 0.9605], ["O", 0.5159, 0.4555, 0.7458], ["Zn", 0.4934, 0.8248, 0.9419], ["O", 0.9636, 0.9948, 0.7577], ["O", 0.0814, 0.5141, 0.7426], ["O", 0.48, 0.1087, 0.8211], ["O", 0.1007, 0.9332, 0.8082], ["Zn", 0.2968, 0.4031, 0.8166], ["O", 0.3041, 0.8175, 0.7858], ["O", 0.6696, 0.8369, 0.9584], ["Zn", 0.8434, 0.8325, 0.6681], ["O", 0.0054, 0.8245, 0.6859], ["Zn", 0.0991, 0.8407, 0.72], ["O", 0.2014, 0.5458, 0.9104], ["O", 0.6335, 0.3731, 0.7984], ["O", 0.5096, 0.3364, 0.6863], ["O", 0.6938, 0.5204, 0.913], ["O", 0.3309, 0.6637, 0.6418], ["Zn", 0.0222, 0.4761, 0.8903], ["Zn", 0.015, 0.4239, 0.8304], ["O", 0.1734, 0.3468, 0.9621], ["O", 0.5015, 0.0, 0.6423], ["Zn", 0.3107, 0.3114, 0.6671], ["Zn", 0.859, 0.7878, 0.7599], ["O", 0.7038, 0.3784, 0.8545], ["O", 0.159, 0.4496, 0.8025], ["O", 0.3168, 0.1605, 0.8688], ["O", 0.6513, 0.1512, 0.6896], ["Zn", 0.5406, 0.31, 0.7619], ["O", 0.2045, 0.011, 0.7459], ["Zn", 0.1512, 0.9964, 0.6636], ["Hf", 0.3032, 0.8082, 0.6747], ["Zn", 0.4781, 0.0032, 0.7855], ["O", 0.4785, 0.5737, 0.8057], ["Zn", 0.1068, 0.1146, 0.728], ["O", 0.5034, 0.5031, 0.6395], ["O", 0.8489, 0.2432, 0.8461], ["O", 0.6648, 0.3229, 0.6394], ["Hf", 0.6649, 0.6688, 0.9333], ["O", 0.1778, 0.9939, 0.9149], ["O", 0.9814, 0.7089, 0.7511], ["O", 0.8319, 0.1583, 0.9592]]}, "structure_after_r2scan": {"lattice_angstrom": [[9.567, 5.524, 0.0], [-9.567, 5.524, 0.0], [0.0, 0.0, 46.694]], "sites_fractional": [["Ga", 0.9984, 0.4991, 0.599], ["Ga", 0.1706, 0.8323, 0.6026], ["Ga", 0.0013, 0.0009, 0.6013], ["Ga", 0.1686, 0.3319, 0.5998], ["Ga", 0.3349, 0.6671, 0.6019], ["Ga", 0.3337, 0.1669, 0.6007], ["Ga", 0.5023, 0.5015, 0.6008], ["Ga", 0.6666, 0.8318, 0.6021], ["Ga", 0.5009, 0.9994, 0.6019], ["Ga", 0.6685, 0.3327, 0.5999], ["Ga", 0.8336, 0.6678, 0.6007], ["Ga", 0.8332, 0.1648, 0.6015], ["N", 0.1695, 0.667, 0.5873], ["N", 0.3353, 0.9999, 0.5879], ["N", 0.1679, 0.1653, 0.5867], ["N", 0.3356, 0.5017, 0.5873], ["N", 0.5009, 0.8337, 0.588], ["N", 0.5009, 0.3341, 0.5873], ["N", 0.6675, 0.6684, 0.587], ["N", 0.8326, 0.998, 0.5877], ["N", 0.6671, 0.1648, 0.5873], ["N", 0.8318, 0.5007, 0.5864], ["N", 0.0041, 0.834, 0.5881], ["N", 0.9992, 0.3303, 0.587], ["Ga", 0.1677, 0.6675, 0.5456], ["Ga", 0.3335, 0.9997, 0.5459], ["Ga", 0.1667, 0.1662, 0.5453], ["Ga", 0.3338, 0.5007, 0.5455], ["Ga", 0.5002, 0.8335, 0.5459], ["Ga", 0.5, 0.3336, 0.5455], ["Ga", 0.6669, 0.6673, 0.5455], ["Ga", 0.833, 0.9995, 0.5458], ["Ga", 0.6667, 0.166, 0.5455], ["Ga", 0.8328, 0.5004, 0.545], ["Ga", 0.0011, 0.8336, 0.546], ["Ga", 0.9996, 0.3324, 0.5453], ["N", 0.0, 0.5, 0.5316], ["N", 0.1667, 0.8333, 0.5316], ["N", 0.0, 0.0, 0.5316], ["N", 0.1667, 0.3333, 0.5316], ["N", 0.3333, 0.6667, 0.5316], ["N", 0.3333, 0.1667, 0.5316], ["N", 0.5, 0.5, 0.5316], ["N", 0.6667, 0.8333, 0.5316], ["N", 0.5, 0.0, 0.5316], ["N", 0.6667, 0.3333, 0.5316], ["N", 0.8333, 0.6667, 0.5316], ["N", 0.8333, 0.1667, 0.5316], ["Ga", 0.0, 0.5, 0.4896], ["Ga", 0.1667, 0.8333, 0.4896], ["Ga", 0.0, 0.0, 0.4896], ["Ga", 0.1667, 0.3333, 0.4896], ["Ga", 0.3333, 0.6667, 0.4896], ["Ga", 0.3333, 0.1667, 0.4896], ["Ga", 0.5, 0.5, 0.4896], ["Ga", 0.6667, 0.8333, 0.4896], ["Ga", 0.5, 0.0, 0.4896], ["Ga", 0.6667, 0.3333, 0.4896], ["Ga", 0.8333, 0.6667, 0.4896], ["Ga", 0.8333, 0.1667, 0.4896], ["N", 0.1667, 0.6667, 0.4759], ["N", 0.3333, 1.0, 0.4759], ["N", 0.1667, 0.1667, 0.4759], ["N", 0.3333, 0.5, 0.4759], ["N", 0.5, 0.8333, 0.4759], ["N", 0.5, 0.3333, 0.4759], ["N", 0.6667, 0.6667, 0.4759], ["N", 0.8333, 1.0, 0.4759], ["N", 0.6667, 0.1667, 0.4759], ["N", 0.8333, 0.5, 0.4759], ["N", 0.0, 0.8333, 0.4759], ["N", 1.0, 0.3333, 0.4759], ["Ga", 0.1667, 0.6667, 0.434], ["Ga", 0.3333, 1.0, 0.434], ["Ga", 0.1667, 0.1667, 0.434], ["Ga", 0.3333, 0.5, 0.434], ["Ga", 0.5, 0.8333, 0.434], ["Ga", 0.5, 0.3333, 0.434], ["Ga", 0.6667, 0.6667, 0.434], ["Ga", 0.8333, 1.0, 0.434], ["Ga", 0.6667, 0.1667, 0.434], ["Ga", 0.8333, 0.5, 0.434], ["Ga", 0.0, 0.8333, 0.434], ["Ga", 1.0, 0.3333, 0.434], ["N", 0.0, 0.5, 0.4203], ["N", 0.1667, 0.8333, 0.4203], ["N", 0.0, 0.0, 0.4203], ["N", 0.1667, 0.3333, 0.4203], ["N", 0.3333, 0.6667, 0.4203], ["N", 0.3333, 0.1667, 0.4203], ["N", 0.5, 0.5, 0.4203], ["N", 0.6667, 0.8333, 0.4203], ["N", 0.5, 0.0, 0.4203], ["N", 0.6667, 0.3333, 0.4203], ["N", 0.8333, 0.6667, 0.4203], ["N", 0.8333, 0.1667, 0.4203], ["Ga", 0.0, 0.5, 0.3784], ["Ga", 0.1667, 0.8333, 0.3784], ["Ga", 0.0, 0.0, 0.3784], ["Ga", 0.1667, 0.3333, 0.3784], ["Ga", 0.3333, 0.6667, 0.3784], ["Ga", 0.3333, 0.1667, 0.3784], ["Ga", 0.5, 0.5, 0.3784], ["Ga", 0.6667, 0.8333, 0.3784], ["Ga", 0.5, 0.0, 0.3784], ["Ga", 0.6667, 0.3333, 0.3784], ["Ga", 0.8333, 0.6667, 0.3784], ["Ga", 0.8333, 0.1667, 0.3784], ["N", 0.1667, 0.6667, 0.3647], ["N", 0.3333, 1.0, 0.3647], ["N", 0.1667, 0.1667, 0.3647], ["N", 0.3333, 0.5, 0.3647], ["N", 0.5, 0.8333, 0.3647], ["N", 0.5, 0.3333, 0.3647], ["N", 0.6667, 0.6667, 0.3647], ["N", 0.8333, 1.0, 0.3647], ["N", 0.6667, 0.1667, 0.3647], ["N", 0.8333, 0.5, 0.3647], ["N", 0.0, 0.8333, 0.3647], ["N", 1.0, 0.3333, 0.3647], ["H", 0.3333, 1.0, 0.3428], ["H", 0.1667, 0.1667, 0.3428], ["H", 0.3333, 0.5, 0.3428], ["H", 0.5, 0.8333, 0.3428], ["H", 0.6667, 0.6667, 0.3428], ["H", 0.6667, 0.1667, 0.3428], ["H", 0.8333, 0.5, 0.3428], ["H", 0.0, 0.8333, 0.3428], ["H", 1.0, 0.3333, 0.3428], ["Ga", 0.0002, 0.5014, 0.9992], ["Ga", 0.1701, 0.8354, 0.0004], ["Ga", 0.0041, 0.002, 0.0014], ["Ga", 0.1687, 0.3382, 0.0009], ["Ga", 0.3339, 0.6663, 0.0007], ["Ga", 0.3381, 0.1692, 0.9997], ["Ga", 0.5021, 0.5033, 0.9994], ["Ga", 0.668, 0.8357, 0.9991], ["Ga", 0.5009, 0.004, 0.0013], ["Ga", 0.6694, 0.3408, 0.9991], ["Ga", 0.8348, 0.6701, 0.9997], ["Ga", 0.8335, 0.1675, 0.9997], ["N", 0.1673, 0.6675, 0.0136], ["N", 0.3341, 0.0021, 0.0142], ["N", 0.1711, 0.1705, 0.0136], ["N", 0.3369, 0.5023, 0.0143], ["N", 0.5024, 0.8363, 0.0135], ["N", 0.5021, 0.3371, 0.0133], ["N", 0.6685, 0.6704, 0.0133], ["N", 0.8347, 0.0014, 0.0132], ["N", 0.6691, 0.172, 0.0133], ["N", 0.8357, 0.5046, 0.0134], ["N", 0.0028, 0.8343, 0.0139], ["N", 0.999, 0.3342, 0.0136], ["Ga", 0.1664, 0.6665, 0.0555], ["Ga", 0.3332, 0.0003, 0.0558], ["Ga", 0.1678, 0.1675, 0.0555], ["Ga", 0.3342, 0.5003, 0.0557], ["Ga", 0.5005, 0.8336, 0.0555], ["Ga", 0.5004, 0.334, 0.0552], ["Ga", 0.6669, 0.6672, 0.0553], ["Ga", 0.8331, 0.0001, 0.0554], ["Ga", 0.6674, 0.168, 0.0554], ["Ga", 0.8337, 0.5006, 0.0552], ["Ga", 0.0002, 0.8329, 0.0557], ["Ga", 0.9997, 0.3336, 0.0554], ["N", 0.0, 0.5, 0.0693], ["N", 0.1667, 0.8333, 0.0693], ["N", 0.0, 0.0, 0.0693], ["N", 0.1667, 0.3333, 0.0693], ["N", 0.3333, 0.6667, 0.0693], ["N", 0.3333, 0.1667, 0.0693], ["N", 0.5, 0.5, 0.0693], ["N", 0.6667, 0.8333, 0.0693], ["N", 0.5, 0.0, 0.0693], ["N", 0.6667, 0.3333, 0.0693], ["N", 0.8333, 0.6667, 0.0693], ["N", 0.8333, 0.1667, 0.0693], ["Ga", 0.0, 0.5, 0.1112], ["Ga", 0.1667, 0.8333, 0.1112], ["Ga", 0.0, 0.0, 0.1112], ["Ga", 0.1667, 0.3333, 0.1112], ["Ga", 0.3333, 0.6667, 0.1112], ["Ga", 0.3333, 0.1667, 0.1112], ["Ga", 0.5, 0.5, 0.1112], ["Ga", 0.6667, 0.8333, 0.1112], ["Ga", 0.5, 0.0, 0.1112], ["Ga", 0.6667, 0.3333, 0.1112], ["Ga", 0.8333, 0.6667, 0.1112], ["Ga", 0.8333, 0.1667, 0.1112], ["N", 0.1667, 0.6667, 0.125], ["N", 0.3333, 1.0, 0.125], ["N", 0.1667, 0.1667, 0.125], ["N", 0.3333, 0.5, 0.125], ["N", 0.5, 0.8333, 0.125], ["N", 0.5, 0.3333, 0.125], ["N", 0.6667, 0.6667, 0.125], ["N", 0.8333, 1.0, 0.125], ["N", 0.6667, 0.1667, 0.125], ["N", 0.8333, 0.5, 0.125], ["N", 0.0, 0.8333, 0.125], ["N", 1.0, 0.3333, 0.125], ["Ga", 0.1667, 0.6667, 0.1669], ["Ga", 0.3333, 1.0, 0.1669], ["Ga", 0.1667, 0.1667, 0.1669], ["Ga", 0.3333, 0.5, 0.1669], ["Ga", 0.5, 0.8333, 0.1669], ["Ga", 0.5, 0.3333, 0.1669], ["Ga", 0.6667, 0.6667, 0.1669], ["Ga", 0.8333, 1.0, 0.1669], ["Ga", 0.6667, 0.1667, 0.1669], ["Ga", 0.8333, 0.5, 0.1669], ["Ga", 0.0, 0.8333, 0.1669], ["Ga", 1.0, 0.3333, 0.1669], ["N", 0.0, 0.5, 0.1806], ["N", 0.1667, 0.8333, 0.1806], ["N", 0.0, 0.0, 0.1806], ["N", 0.1667, 0.3333, 0.1806], ["N", 0.3333, 0.6667, 0.1806], ["N", 0.3333, 0.1667, 0.1806], ["N", 0.5, 0.5, 0.1806], ["N", 0.6667, 0.8333, 0.1806], ["N", 0.5, 0.0, 0.1806], ["N", 0.6667, 0.3333, 0.1806], ["N", 0.8333, 0.6667, 0.1806], ["N", 0.8333, 0.1667, 0.1806], ["Ga", 0.0, 0.5, 0.2225], ["Ga", 0.1667, 0.8333, 0.2225], ["Ga", 0.0, 0.0, 0.2225], ["Ga", 0.1667, 0.3333, 0.2225], ["Ga", 0.3333, 0.6667, 0.2225], ["Ga", 0.3333, 0.1667, 0.2225], ["Ga", 0.5, 0.5, 0.2225], ["Ga", 0.6667, 0.8333, 0.2225], ["Ga", 0.5, 0.0, 0.2225], ["Ga", 0.6667, 0.3333, 0.2225], ["Ga", 0.8333, 0.6667, 0.2225], ["Ga", 0.8333, 0.1667, 0.2225], ["N", 0.1667, 0.6667, 0.2362], ["N", 0.3333, 1.0, 0.2362], ["N", 0.1667, 0.1667, 0.2362], ["N", 0.3333, 0.5, 0.2362], ["N", 0.5, 0.8333, 0.2362], ["N", 0.5, 0.3333, 0.2362], ["N", 0.6667, 0.6667, 0.2362], ["N", 0.8333, 1.0, 0.2362], ["N", 0.6667, 0.1667, 0.2362], ["N", 0.8333, 0.5, 0.2362], ["N", 0.0, 0.8333, 0.2362], ["N", 1.0, 0.3333, 0.2362], ["H", 0.3333, 1.0, 0.258], ["H", 0.1667, 0.1667, 0.258], ["H", 0.3333, 0.5, 0.258], ["H", 0.5, 0.8333, 0.258], ["H", 0.6667, 0.6667, 0.258], ["H", 0.6667, 0.1667, 0.258], ["H", 0.8333, 0.5, 0.258], ["H", 0.0, 0.8333, 0.258], ["H", 1.0, 0.3333, 0.258], ["O", 0.5401, 0.1755, 0.9129], ["Hf", 0.7391, 0.9811, 0.7766], ["O", 0.2589, 0.2073, 0.8016], ["O", 0.6579, 0.8273, 0.6425], ["Zn", 0.699, 0.5291, 0.8693], ["O", 0.2238, 0.3803, 0.8588], ["Zn", 0.5692, 0.5028, 0.813], ["Zn", 0.6548, 0.2028, 0.7335], ["Zn", 0.8879, 0.5223, 0.7232], ["O", 0.8346, 0.5016, 0.6843], ["O", 0.0018, 0.3289, 0.6844], ["O", 0.8708, 0.356, 0.9101], ["O", 0.3384, 0.167, 0.6406], ["O", 0.185, 0.8299, 0.6424], ["Zn", 0.0842, 0.091, 0.7781], ["Zn", 0.1242, 0.4777, 0.7104], ["Hf", 0.9737, 0.3074, 0.7679], ["O", 0.4976, 0.6546, 0.9086], ["O", 0.1752, 0.8395, 0.96], ["Hf", 0.1701, 0.2169, 0.8832], ["O", 0.0514, 0.5593, 0.8518], ["O", 0.6159, 0.0355, 0.7985], ["O", 0.3715, 0.8576, 0.9157], ["O", 0.6304, 0.6453, 0.6982], ["Zn", 0.15, 0.4846, 0.6548], ["Zn", 0.2363, 0.7195, 0.8295], ["Zn", 0.8694, 0.0213, 0.9392], ["Zn", 0.0339, 0.7159, 0.8692], ["Zn", 0.0167, 0.1802, 0.6634], ["Zn", 0.1034, 0.834, 0.7757], ["O", 0.7562, 0.6325, 0.7937], ["Zn", 0.6921, 0.8235, 0.7183], ["Hf", 0.5043, 0.1775, 0.6656], ["O", 0.7836, 0.1487, 0.7508], ["Zn", 0.2713, 0.372, 0.7261], ["Zn", 0.6712, 0.185, 0.9446], ["O", 0.7016, 0.4002, 0.7394], ["O", 0.3376, 0.0143, 0.686], ["O", 0.3464, 0.1643, 0.9597], ["O", 0.0962, 0.2435, 0.747], ["O", 0.3342, 0.664, 0.9614], ["O", 0.9956, 0.065, 0.8601], ["O", 0.1531, 0.1551, 0.6897], ["Zn", 0.8601, 0.0793, 0.8353], ["O", 0.8374, 0.6856, 0.9598], ["Zn", 0.4514, 0.5942, 0.7618], ["O", 0.1753, 0.3324, 0.639], ["O", 0.3284, 0.3306, 0.9147], ["O", 0.2503, 0.8171, 0.722], ["Zn", 0.7638, 0.4703, 0.7779], ["Zn", 0.8613, 0.7901, 0.82], ["Zn", 0.3256, 0.0242, 0.7275], ["Hf", 0.6732, 0.0015, 0.6678], ["O", 0.9249, 0.1226, 0.795], ["O", 0.292, 0.5625, 0.7397], ["Zn", 0.2232, 0.6791, 0.7515], ["O", 0.8081, 0.9659, 0.691], ["Zn", 0.4034, 0.5272, 0.872], ["Hf", 0.2392, 0.0405, 0.831], ["O", 0.8645, 0.7194, 0.8589], ["Zn", 0.5455, 0.7266, 0.8283], ["O", 0.3851, 0.7064, 0.8501], ["Hf", 0.6413, 0.2223, 0.8201], ["O", 0.8199, 0.1504, 0.6416], ["O", 0.3284, 0.4743, 0.6878], ["O", 0.9996, 0.4994, 0.9595], ["O", 0.8414, 0.8466, 0.9156], ["O", 0.4693, 0.1186, 0.7551], ["O", 0.0258, 0.1781, 0.9168], ["Zn", 0.1828, 0.1856, 0.9445], ["Zn", 0.7165, 0.2619, 0.8835], ["O", 0.0089, 0.6804, 0.9121], ["O", 0.9924, 0.4987, 0.6377], ["O", 0.827, 0.6702, 0.6402], ["O", 0.1516, 0.6272, 0.6837], ["Zn", 0.168, 0.6591, 0.9404], ["O", 0.0007, 0.0096, 0.6407], ["O", 0.5698, 0.5757, 0.8515], ["O", 0.4999, 0.0096, 0.9615], ["O", 0.4964, 0.8232, 0.687], ["Hf", 0.3588, 0.0219, 0.93], ["O", 0.7343, 0.8752, 0.8185], ["O", 0.1932, 0.8537, 0.8488], ["Zn", 0.5097, 0.3452, 0.9316], ["O", 0.0144, 0.9999, 0.9619], ["Zn", 0.8537, 0.349, 0.6649], ["O", 0.8244, 0.3453, 0.7957], ["Zn", 0.9909, 0.6604, 0.6611], ["O", 0.6744, 0.3519, 0.9594], ["Zn", 0.5832, 0.4602, 0.7186], ["Zn", 0.8946, 0.8882, 0.8761], ["Hf", 0.0136, 0.8361, 0.9356], ["Hf", 0.4872, 0.6397, 0.6686], ["Zn", 0.6805, 0.4983, 0.6603], ["Zn", 0.3238, 0.4966, 0.9363], ["Zn", 0.3542, 0.7224, 0.889], ["O", 0.6165, 0.785, 0.7568], ["Zn", 0.9973, 0.3249, 0.9395], ["Zn", 0.8411, 0.499, 0.9344], ["O", 0.5133, 0.5172, 0.9596], ["O", 0.4378, 0.4095, 0.7476], ["Zn", 0.4901, 0.8333, 0.9453], ["O", 0.8836, 0.9453, 0.7503], ["O", 0.0141, 0.4778, 0.7442], ["O", 0.4261, 0.0801, 0.8198], ["O", 0.0513, 0.9222, 0.8059], ["Zn", 0.2535, 0.3837, 0.8141], ["O", 0.2511, 0.7889, 0.7877], ["O", 0.6643, 0.8375, 0.9583], ["Zn", 0.8523, 0.8415, 0.6617], ["O", 0.0038, 0.8311, 0.6837], ["Zn", 0.0685, 0.8197, 0.7194], ["O", 0.204, 0.5506, 0.9101], ["O", 0.5796, 0.3456, 0.7994], ["O", 0.5064, 0.3367, 0.6857], ["O", 0.6809, 0.5178, 0.9122], ["O", 0.3411, 0.6666, 0.6423], ["Zn", 0.0397, 0.471, 0.8873], ["Zn", 0.9576, 0.3942, 0.8286], ["O", 0.1689, 0.3449, 0.9616], ["O", 0.5066, 0.0027, 0.6426], ["Zn", 0.3159, 0.3132, 0.6654], ["Zn", 0.8166, 0.755, 0.761], ["O", 0.6691, 0.3519, 0.8546], ["O", 0.0985, 0.4043, 0.802], ["O", 0.2842, 0.1503, 0.8652], ["O", 0.6428, 0.1457, 0.6913], ["Zn", 0.4201, 0.2588, 0.7726], ["O", 0.1543, 0.9945, 0.7472], ["Zn", 0.1578, 0.0032, 0.664], ["Hf", 0.3087, 0.8147, 0.6758], ["Zn", 0.4265, 0.9726, 0.785], ["O", 0.4309, 0.5567, 0.8026], ["Zn", 0.0255, 0.0672, 0.7211], ["O", 0.5136, 0.5135, 0.6406], ["O", 0.7938, 0.2049, 0.8476], ["O", 0.6646, 0.3218, 0.6396], ["Hf", 0.6552, 0.667, 0.9323], ["O", 0.1743, 0.9978, 0.9152], ["O", 0.9483, 0.6941, 0.7497], ["O", 0.8238, 0.158, 0.959]]}, "definitions": "The barrier for holes is the channel's valence edge less the insulator's, and that for electrons is the insulator's conduction edge less the channel's. By our own rule, the glass's valence edge passes over one filled level for every 20 anions, which in oxides usually puts it 0.2 to 0.7 eV under the highest, and with nitrogen can put it further. Its conduction edge passes over up to as many empty levels that are spread over fewer than ten atoms.", "run_times": ["r²SCAN and HSE06 on the channel's crystal (4 atoms): 11 s on 16 vCPUs (Intel Xeon).", "melt, quench and vibrations of the glass with PET-MAD, 6 runs (132 atoms): 2,299 to 7,343 s each on 4 vCPUs (AMD EPYC).", "r²SCAN relaxation of the glass in the DFT code, 6 runs (132 atoms): 140 to 523 s each on 16 vCPUs (AMD EPYC, Intel Xeon).", "levels of the glass in the DFT code, once with HSE06 and twice with dielectric-dependent PBE0, 6 runs (132 atoms): 691 to 1,113 s each on 16 vCPUs (AMD EPYC, Intel Xeon).", "melt and quench of the insulator on the channel with PET-MAD, 10 runs (309 atoms): 831 to 2,383 s each on 16 vCPUs (AMD EPYC, Intel Xeon).", "r²SCAN relaxation of the stack in the DFT code, 10 runs (399 atoms): 593 to 1,968 s each on 16 vCPUs (AMD EPYC, Intel Xeon)."]}